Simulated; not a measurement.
{"formula": "Ag2Ga2Te3Se", "space_group": "C2", "property": "surface energy and band edges", "of": {"face": "(1 1 0)", "terminations": ["Ag, with Te at 0.57 Å beneath it as cut", "Te, with Ga at 0.62 Å, Te at 1.26 Å and Ga at 1.97 Å beneath it as cut"]}, "method": {"name": "r²SCAN+rVV10 on a slab, with HSE06 for the band edges that are marked so", "program": "dft", "known_error": "In our tests on ten faces, ionisation energies were on average 0.4 eV off in HSE06 and 0.8 in r²SCAN, and up to 1.1 and 1.7 too low (MgO), and seven faces' affinities 0.3 and 0.4 eV off on average, and up to 0.9 and 1.2; the surface energy is untested."}, "notes": ["The cut breaks 7.3 Ag–Te (2.76 to 2.78 Å) and 2.4 Ga–Te (2.62 Å) bonds per nm², for the two new faces together.", "The slab's two sides differ, so its energy and stress are their means, and any pair of numbers is in the order of the terminations.", "The slab is bare and stoichiometric. A learned potential (PET-OMat) chose its cut and starting positions, from which r²SCAN+rVV10 relaxed it, with its middle held. A reconstruction may have been missed.", "The remaining notes are on the crystal's structure and ground state.", "r²SCAN+rVV10 puts Cu's and Ag's filled d levels too high, so such a compound's gap is typically 0.6 to 1.1 eV too narrow, and can close.", "With spin–orbit coupling a gap in r²SCAN+rVV10 is usually too narrow, so it needn't be nearer the real one than the gap without."], "caution": "Some of these results are doubtful; see the notes after them.", "structure": {"cell": {"a": 13.197, "b": 6.291, "c": 6.198, "beta": 117.02}, "sites": [["Ag", "4c", 0.1179, 0, 0.857], ["Ga", "4c", 0.1218, 0.4778, 0.3822], ["Te", "2a", 0, 0.7118, 0], ["Te", "4c", 0.2499, 0.7345, 0.7341], ["Se", "2b", 0, 0.2663, 0.5]], "relaxed_in": "r²SCAN+rVV10", "starting_structure": "a calculated one from the Open Quantum Materials Database", "slab": {"atoms": 32, "thickness_A": 22.2, "surface_cell": {"a": 6.2, "b": 7.31, "gamma": 114.2}}}, "values": {"mean_surface_energy_J_per_m2": 0.42, "ionisation_energy_eV": [5.17, 5.2], "electron_affinity_eV": [4.4, 4.43], "ionisation_energy_hse06_eV": [5.43, 5.49], "electron_affinity_hse06_eV": [4.17, 4.23], "mean_tensile_surface_stress_averaged_over_directions_N_per_m": 0.3, "outer_atoms_move_out_from_slab_middle_A": [{"Ag": -1.0}, {"Te": -0.11}]}, "ground_state": {"method": "r²SCAN+rVV10", "program": "dft", "energy_above_hull_meV_per_atom": 9, "magnetic_order": "none"}, "notes_on_the_results": {"notes": ["Relaxing moves Ag atoms by up to 1.3 Å, so the values are of a face that has rearranged, and may no longer end as it was cut.", "The values leave out spin–orbit coupling, which takes the crystal's gap from 0.77 to 0.63 eV, and can move both band edges.", "Another cut of this face gives 0.44 J/m², as the mean of its two sides."]}, "run_times": {"this_property": ["The learned potential PET-OMat, first guess at the structure, which DFT may not use (8 atoms): 9 s on 4 vCPUs (AMD EPYC).", "The learned potential PET-OMat, screening and relaxations of candidate slabs, 3 runs (at most 128 atoms): from 65 s (1 face) to 4.7 min (15 faces) on 16 vCPUs (AMD EPYC), summing to 7.1 min.", "r²SCAN+rVV10 single point, 11 runs (cell with vacuum): from 20 s (24 atoms, 9 k-points) to 68 s (40 atoms, 16 k-points) on 16 vCPUs (AMD EPYC), summing to 6.9 min.", "r²SCAN+rVV10 single point, 10 runs: from 20 s (8 atoms, 140 k-points) to 3.5 min (40 atoms, 16 k-points, cell with vacuum) on 4 vCPUs, summing to 16 min.", "r²SCAN+rVV10 single point, 2 runs (32 atoms, 20 k-points, cell with vacuum): 4 to 5 s each on one H100 GPU.", "r²SCAN+rVV10 relaxation in a fixed cell, 2 runs (24 atoms, 16 k-points, cell with vacuum, 6 steps): 5 to 6 s each on one H100 GPU.", "r²SCAN+rVV10 relaxation in a fixed cell, 6 runs (cell with vacuum): from 50 s (24 atoms, 16 k-points, 4 steps) to 92 s (40 atoms, 12 k-points, 6 steps) on 16 vCPUs (AMD EPYC), summing to 7.1 min.", "r²SCAN+rVV10 relaxation in a fixed cell, 2 runs (24 atoms, 12 k-points, cell with vacuum): 2.8 min (6 steps) and 4.3 min (5 steps) on 4 vCPUs (Intel Xeon).", "r²SCAN+rVV10 single point with band energies, 5 runs (bands at 20 k-points, cell with vacuum): from 69 s (32 atoms, 20 k-points) to 2.1 min (40 atoms, 16 k-points) on 16 vCPUs (AMD EPYC), summing to 8.5 min.", "r²SCAN+rVV10 single point with band energies (8 atoms, 75 k-points, bands at 1 k-point): 8 s on 4 vCPUs (AMD EPYC 9R45).", "HSE06 single point with band energies (8 atoms, 75 k-points, bands at 1 k-point): 36 s on 16 vCPUs (AMD EPYC).", "HSE06 single point, 6 runs: from 1.7 min (8 atoms, 75 k-points) to 22 min (24 atoms, 9 k-points, cell with vacuum) on 16 vCPUs (AMD EPYC), summing to 80 min.", "Together these used 31 vCPU-hours and 20 s of an H100.", "These runs were for 5 cuts of its faces together."]}}